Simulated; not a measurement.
{"material": "P2₁/m Ir₄Si₅(001) on Fm-3m Ag(100)", "family": "joints between two conductors", "design": {"substrate": "Ag", "film": "Ir4Si5", "fit": 1}, "method": "One abrupt interface between two stoichiometric slabs in vacuum, at 0 K, with the film strained to the substrate. Indices are on the axes of each space group's standard setting. Each crystal was relaxed beforehand in r²SCAN+rVV10 in VASP. The learned potential PET-MAD ranked its faces and endings, and with D3 chose the arrangement, and but for magnetic metals and some other magnets set the film's thinning and inner displacements and each slab's far face, which DFT holds as they are. r²SCAN+rVV10 in our DFT code (PAW, 480 eV, dipole correction) relaxed up to 6 Å on each side of the interface, and the same atoms of each slab alone, for up to three pairs of endings. The values are those of the pair with the highest work of separation less the cost of its two cuts, which is the potential's less what the bare slabs gain in DFT.", "check_against_measurements": {"summary": "The works were compared with published values for 30 pairs. The 6 pairs of solid elements, whose values rest on estimated surface energies, were 0.27 J/m² off (root mean square), but the 24 of a metal on a carbide, nitride or boride, mostly measured as liquid drops and then raised by 28% (the median by which the solid metals' calculated surface energies exceed their liquids' measured surface tensions), were 1.3 J/m² too high on average, and their differences hardly beat predicting none (1.15 against 1.26 J/m²). The work functions of 41 faces, nearly all of elements, were 0.31 eV off, and 0.11 eV too low on average. Works between other compounds, and the distance, are unchecked. About a fifth of the library was added after this comparison: most of its magnets, ordered alloys and semimetals, every crystal of over 24 atoms, and those with Pr, Nd or a noble gas.", "properties": {"work of separation": {"bar": "missed, with an error in a change of 1.18 J/m², against a bar of 0.45 and 1.44 for predicting no change", "least_change_taken_as_resolved": "1.45 J/m²"}, "contact potential": {"bar": "missed, with an error in a change of 0.41 eV, against a bar of 0.30 and 0.82 for predicting no change", "least_change_taken_as_resolved": "0.45 eV"}}}, "warnings": ["Nothing tests how far the two crystals would react in time, or whether this interface could be grown. Other faces, endings or oxygen contents can give very different values."], "substrate": {"formula": "Ag", "space_group": "Fm-3m", "lattice_lengths_A": [4.083, 4.083, 4.083], "face": "(100)", "cells_in_the_ending": 1, "outer_planes_before_relaxing": "Ag, Ag at 2.0 Å", "bare_work_function_eV": 4.34}, "film": {"formula": "Ir4Si5", "space_group": "P2_1/m", "lattice_lengths_A": [5.893, 3.611, 12.346], "face": "(001)", "cells_in_the_ending": 1, "outer_planes_before_relaxing": "Si, Si at 1.0 Å, Ir₂ at 1.6 Å, Si at 2.7 Å", "on_the_relaxed_bare_face": "each element's outermost atom lies at a depth of 0.0 Å for Si and 1.4 Å for Ir", "note": "The lattice lengths are the unstrained crystal's, and the bare levels the strained film's.", "bare_work_function_eV": 4.43}, "fit": "4 cells of Ir₄Si₅(001) on 10 of Ag(100), with [100] along [011], in 83.3 Å² and 132 atoms; the film is strained by −0.1% and −2.0% in the plane and +0.6% along its normal", "values": {"work_of_separation_J_per_m2": 2.23, "shortest_distance_across_A": 2.38, "contact_potential_eV": 0.09}, "standard_errors": {"work_of_separation_J_per_m2": 0.04, "contact_potential_eV": 0.16, "shortest_distance_across_A": 0.01}, "definitions": {"work_of_separation_J_per_m2": "The energy to part the interface into two relaxed slabs, with the film still strained.", "shortest_distance_across_A": "The shortest distance between an atom of the substrate and one of the film.", "contact_potential_eV": "The film's work function less the substrate's, on the bare faces that join.", "standard_errors": "Rough allowances for tied endings, a field in a slab, charge in r²SCAN's bands or a semimetal's gap on the k-mesh. They aren't statistical, and leave out the method's own error."}, "search": ["the learned potential PET-MAD, with D3's dispersion, relaxed 30 placings of 3 pairs of endings, and has a work of separation of 2.43 J/m² for this one", "Ir₄Si₅ ends, before relaxing and in one cell of its face, in Si, Si at 1.0 Å, Ir₂ at 1.6 Å, Si at 2.7 Å"], "other_endings": ["in the same DFT with Ir₄Si₅ ending in Si, Ir at 0.3 Å, Ir at 1.5 Å, Si at 1.9 Å, which ranks 0.09 J/m² behind: contact potential +0.41 eV and work of separation 2.16 J/m², with a bare work function of 4.75 eV for Ir₄Si₅ and Si–Ag nearest across (its joined cell's furthest atom, of Si, moved 0.48 Å)", "in the same DFT with Ir₄Si₅ ending in Ir, Si at 0.3 Å, Si at 1.1 Å, Si at 2.1 Å, which ranks 0.13 J/m² behind: contact potential +0.72 eV and work of separation 2.24 J/m², with a bare work function of 5.06 eV for Ir₄Si₅ and Si–Ag nearest across (its joined cell's furthest atom, of Ag, moved 0.41 Å)", "another pair of endings ties with the first, in this ranking or in the potential's alone, so its values could have come first"], "bonding": "shortest distance across 2.38 Å (Si–Ag, the film's atom first); contacts within 1.17 times their covalent radii and 0.7 Å of both atoms' shortest: Si–Ag 25.2 per nm² at 2.38–2.96 Å, Ir–Ag 7.2 per nm² at 3.00–3.23 Å", "structure": {"cell_A": [[5.774, 0.0, 0.0], [0.0, 14.434, 0.0], [0.0, 0.0, 36.0]], "symbols": "Ag Ag Ag Ag Ag Ag Ag Ag Ag Ag Ag Ag Ag Ag Ag Ag Ag Ag Ag Ag Ag Ag Ag Ag Ag Ag Ag Ag Ag Ag Ag Ag Ag Ag Ag Ag Ag Ag Ag Ag Ag Ag Ag Ag Ag Ag Ag Ag Ag Ag Ag Ag Ag Ag Ag Ag Ag Ag Ag Ag Si Ir Ir Si Si Si Ir Ir Si Si Ir Ir Si Si Ir Ir Si Si Si Ir Ir Si Si Si Ir Ir Si Si Ir Ir Si Si Ir Ir Si Si Si Ir Ir Si Si Si Ir Ir Si Si Ir Ir Si Si Ir Ir Si Si Si Ir Ir Si Si Si Ir Ir Si Si Ir Ir Si Si Ir Ir Si Si", "substrate_atoms": 60, "positions_from_the_learned_potential_A": [[1.44, 1.45, 6.51], [5.77, 14.43, 8.52], [1.44, 1.45, 10.57], [0.03, 14.43, 12.68], [1.47, 1.45, 14.78], [0.02, 14.43, 16.86], [1.44, 4.33, 6.51], [5.77, 2.89, 8.52], [1.44, 4.33, 10.57], [0.01, 2.82, 12.59], [1.37, 4.27, 14.6], [5.74, 2.86, 16.83], [1.44, 7.22, 6.51], [5.77, 5.77, 8.52], [1.44, 7.22, 10.57], [5.77, 5.73, 12.53], [1.32, 7.23, 14.48], [5.57, 5.76, 16.85], [1.44, 10.11, 6.51], [5.77, 8.66, 8.52], [1.44, 10.11, 10.57], [5.77, 8.72, 12.53], [1.39, 10.15, 14.63], [5.61, 8.67, 16.85], [1.44, 12.99, 6.51], [5.77, 11.55, 8.52], [1.44, 12.99, 10.57], [0.01, 11.61, 12.62], [1.49, 12.99, 14.81], [5.75, 11.55, 16.83], [4.33, 1.45, 6.51], [2.89, 14.43, 8.52], [4.33, 1.45, 10.57], [2.89, 14.43, 12.68], [4.36, 1.44, 14.73], [3.0, 0.09, 16.84], [4.33, 4.33, 6.51], [2.89, 2.89, 8.52], [4.33, 4.33, 10.57], [2.89, 2.85, 12.62], [4.39, 4.28, 14.57], [2.99, 3.2, 16.73], [4.33, 7.22, 6.51], [2.89, 5.77, 8.52], [4.33, 7.22, 10.57], [2.88, 5.75, 12.6], [4.41, 7.23, 14.47], [2.86, 5.86, 16.23], [4.33, 10.11, 6.51], [2.89, 8.66, 8.52], [4.33, 10.11, 10.57], [2.88, 8.7, 12.6], [4.39, 10.16, 14.6], [2.9, 8.53, 16.31], [4.33, 12.99, 6.51], [2.89, 11.55, 8.52], [4.33, 12.99, 10.57], [2.89, 11.59, 12.64], [4.34, 13.0, 14.76], [2.99, 11.23, 16.81], [2.7, 1.9, 29.49], [1.28, 0.1, 29.13], [4.65, 1.89, 28.06], [3.12, 0.09, 27.7], [0.5, 0.09, 26.96], [3.63, 1.89, 25.94], [2.34, 0.09, 25.35], [0.1, 1.9, 25.31], [4.6, 0.09, 24.25], [1.66, 1.89, 23.46], [2.91, 0.09, 22.55], [5.2, 1.89, 22.56], [0.67, 0.08, 21.65], [3.55, 1.89, 20.81], [2.28, 0.07, 19.82], [0.01, 1.92, 19.8], [4.53, 0.1, 19.11], [1.8, 1.83, 18.31], [2.7, 5.51, 29.49], [1.28, 3.7, 29.13], [4.65, 5.5, 28.06], [3.12, 3.7, 27.7], [0.5, 3.7, 26.96], [3.63, 5.5, 25.94], [2.34, 3.7, 25.35], [0.1, 5.51, 25.31], [4.6, 3.7, 24.25], [1.67, 5.5, 23.46], [2.91, 3.69, 22.54], [5.2, 5.49, 22.56], [0.68, 3.7, 21.62], [3.56, 5.49, 20.81], [2.28, 3.68, 19.79], [0.01, 5.53, 19.79], [4.52, 3.72, 19.03], [1.85, 5.51, 18.34], [2.7, 9.12, 29.49], [1.28, 7.31, 29.13], [4.65, 9.11, 28.06], [3.12, 7.31, 27.7], [0.5, 7.31, 26.96], [3.63, 9.11, 25.94], [2.34, 7.3, 25.35], [0.1, 9.11, 25.31], [4.6, 7.31, 24.25], [1.66, 9.11, 23.46], [2.91, 7.31, 22.57], [5.2, 9.12, 22.55], [0.66, 7.3, 21.65], [3.54, 9.12, 20.8], [2.28, 7.3, 19.85], [0.01, 9.08, 19.79], [4.49, 7.3, 18.97], [1.86, 9.1, 18.36], [2.7, 12.73, 29.49], [1.28, 10.92, 29.13], [4.65, 12.72, 28.06], [3.12, 10.92, 27.7], [0.5, 10.92, 26.96], [3.63, 12.72, 25.94], [2.34, 10.91, 25.35], [0.1, 12.72, 25.31], [4.6, 10.92, 24.25], [1.67, 12.72, 23.46], [2.91, 10.91, 22.54], [5.21, 12.7, 22.56], [0.68, 10.91, 21.61], [3.57, 12.71, 20.82], [2.28, 10.95, 19.78], [0.02, 12.71, 19.8], [4.53, 10.9, 19.06], [1.77, 12.78, 18.24]], "relaxed_positions_A": [[1.44, 1.45, 6.51], [5.77, 14.43, 8.52], [1.44, 1.45, 10.57], [0.02, 14.43, 12.69], [1.47, 1.45, 14.77], [-0.01, 14.43, 16.81], [1.44, 4.33, 6.51], [5.77, 2.89, 8.52], [1.44, 4.33, 10.57], [0.0, 2.82, 12.6], [1.36, 4.28, 14.61], [5.71, 2.85, 16.81], [1.44, 7.22, 6.51], [5.77, 5.77, 8.52], [1.44, 7.22, 10.57], [5.76, 5.73, 12.53], [1.31, 7.23, 14.5], [5.59, 5.76, 16.84], [1.44, 10.11, 6.51], [5.77, 8.66, 8.52], [1.44, 10.11, 10.57], [5.76, 8.72, 12.54], [1.38, 10.16, 14.64], [5.61, 8.68, 16.84], [1.44, 12.99, 6.51], [5.77, 11.55, 8.52], [1.44, 12.99, 10.57], [0.0, 11.62, 12.62], [1.48, 12.99, 14.79], [5.72, 11.58, 16.8], [4.33, 1.45, 6.51], [2.89, 14.43, 8.52], [4.33, 1.45, 10.57], [2.89, 14.43, 12.67], [4.33, 1.43, 14.73], [2.97, 0.07, 16.85], [4.33, 4.33, 6.51], [2.89, 2.89, 8.52], [4.33, 4.33, 10.57], [2.88, 2.85, 12.63], [4.38, 4.28, 14.58], [2.97, 3.19, 16.75], [4.33, 7.22, 6.51], [2.89, 5.77, 8.52], [4.33, 7.22, 10.57], [2.87, 5.75, 12.61], [4.39, 7.23, 14.49], [2.86, 5.86, 16.26], [4.33, 10.11, 6.51], [2.89, 8.66, 8.52], [4.33, 10.11, 10.57], [2.87, 8.7, 12.61], [4.37, 10.16, 14.61], [2.88, 8.55, 16.31], [4.33, 12.99, 6.51], [2.89, 11.55, 8.52], [4.33, 12.99, 10.57], [2.88, 11.59, 12.63], [4.31, 13.01, 14.75], [2.96, 11.25, 16.82], [2.73, 1.89, 29.54], [1.31, 0.09, 29.19], [4.67, 1.89, 28.11], [3.15, 0.08, 27.76], [0.52, 0.08, 27.01], [3.66, 1.88, 25.99], [2.37, 0.08, 25.4], [0.12, 1.89, 25.36], [4.63, 0.08, 24.31], [1.69, 1.89, 23.5], [2.95, 0.08, 22.6], [5.24, 1.89, 22.6], [0.72, 0.08, 21.68], [3.59, 1.88, 20.86], [2.3, 0.07, 19.84], [0.01, 1.91, 19.84], [4.54, 0.08, 19.13], [1.76, 1.82, 18.32], [2.73, 5.5, 29.54], [1.31, 3.69, 29.19], [4.67, 5.49, 28.11], [3.15, 3.69, 27.76], [0.52, 3.69, 27.01], [3.66, 5.49, 25.99], [2.37, 3.69, 25.4], [0.12, 5.5, 25.36], [4.63, 3.69, 24.31], [1.69, 5.49, 23.5], [2.95, 3.69, 22.6], [5.24, 5.48, 22.59], [0.72, 3.69, 21.67], [3.58, 5.48, 20.86], [2.31, 3.67, 19.82], [0.01, 5.51, 19.82], [4.54, 3.7, 19.08], [1.85, 5.51, 18.38], [2.73, 9.11, 29.54], [1.31, 7.3, 29.19], [4.67, 9.1, 28.11], [3.15, 7.3, 27.76], [0.52, 7.3, 27.01], [3.66, 9.1, 25.99], [2.37, 7.3, 25.4], [0.12, 9.11, 25.36], [4.63, 7.3, 24.31], [1.69, 9.11, 23.5], [2.95, 7.3, 22.62], [5.24, 9.11, 22.59], [0.71, 7.3, 21.7], [3.58, 9.12, 20.86], [2.31, 7.3, 19.88], [0.0, 9.08, 19.83], [4.52, 7.29, 19.06], [1.85, 9.09, 18.39], [2.73, 12.72, 29.54], [1.31, 10.91, 29.19], [4.67, 12.71, 28.11], [3.15, 10.91, 27.76], [0.52, 10.91, 27.01], [3.66, 12.71, 25.99], [2.37, 10.9, 25.4], [0.12, 12.71, 25.36], [4.63, 10.91, 24.31], [1.69, 12.71, 23.5], [2.95, 10.91, 22.59], [5.24, 12.71, 22.6], [0.72, 10.91, 21.66], [3.6, 12.71, 20.86], [2.3, 10.94, 19.81], [0.01, 12.7, 19.83], [4.54, 10.89, 19.09], [1.75, 12.77, 18.28]], "largest_force_eV_per_A": 0.026}, "run_times": ["structure search with the learned potential PET-MAD and D3 (132 atoms): 291 s on 16 vCPUs (AMD EPYC).", "r²SCAN+rVV10 relaxation of a slab in our DFT code, 7 runs (60 to 132 atoms): 28 to 1,020 s each on 16 vCPUs (AMD EPYC, Intel Xeon).", "r²SCAN+rVV10 single point of a slab in our DFT code, 7 runs (60 to 132 atoms): 30 to 295 s each on 16 vCPUs (AMD EPYC, Intel Xeon)."]}